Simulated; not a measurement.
{"formula": "GdZnSn2", "space_group": "P4/nmm", "property": "shifts of the vibrations at Γ with pressure", "method": {"name": "harmonic modes at Γ, from force constants by displacements in r²SCAN, in cells with 2% less and more volume, with the shape and atoms relaxed, in the same magnetic order", "program": "The DFT code, with our own scripts for the modes and their slopes", "known_error": "In our only test on a metal, Sb, the slope was nearly twice the measured one, while in 14 insulators without moments, half of 62 measured slopes, all under 10 cm⁻¹ per GPa, were met within 0.4."}, "notes": ["A Grüneisen parameter is −d ln ν/d ln V, and a slope is that times the frequency over the bulk modulus, both at zero pressure and 0 K.", "Under 50 cm⁻¹ neither a Grüneisen parameter nor a slope counts as a value, since a small error in the forces can change them much.", "In our tests, two codes' Grüneisen parameters differed by up to 0.15 for lines above 170 cm⁻¹, and mostly by up to 0.4 for those from 90 to 150, and none under 90 was compared. For a line near 90 cm⁻¹ that pressure softens fast, they were −5.9 and −4.4.", "In our tests on 20 non-magnetic metals in r²SCAN, 1.5 times the k-points along each axis changed the highest line's Grüneisen parameter by 3% or less in 18, and by 10 and 14% in the other two.", "The magnetic order lowers the symmetry, and so splits some lines. Their means are given.", "The k-points can move a metal's low modes far: in our tests a denser mesh raised one by half in one metal, and made a large imaginary one real in another.", "The values leave out spin–orbit coupling.", "The remaining notes are on the crystal's structure and ground state.", "r²SCAN puts grey tin, the reference for Sn, about 0.1 eV per atom too far below white tin, the metal (against the real difference in Mehl et al., arXiv:2010.07168). So a metal's formation energy can be about 0.1 eV too high for each Sn atom, as our fit to measured intermetallics also finds, with a wide scatter. That changes its energy above the hull only where elemental Sn is a competing phase.", "r²SCAN can choose the wrong magnetic order in a metal."], "caution": "Some of these results are doubtful; see the notes after them.", "structure": {"origin_choice": 2, "cell": {"a": 4.356, "c": 9.943}, "sites": [["Gd", "2c", 0.25, 0.25, 0.2481], ["Zn", "2a", 0.75, 0.25, 0], ["Sn", "2b", 0.75, 0.25, 0.5], ["Sn", "2c", 0.25, 0.25, 0.825]], "relaxed_in": "r²SCAN", "starting_structure": "a calculated one from the Open Quantum Materials Database"}, "values": {"highest_mode_slope_cm-1_per_GPa": 4.1, "highest_mode_gruneisen_parameter": 1.5, "least_gruneisen_parameter_of_modes_from_50_cm-1": 1.4, "modes": [{"frequency_cm-1": 49, "symmetry": "Eg", "allowed_in": "Raman", "gruneisen_parameter": null, "slope_cm-1_per_GPa": null, "kinetic_energy_and_motion": "Sn 48%, Gd 30%, Zn 22%"}, {"frequency_cm-1": 57, "symmetry": "A2u", "allowed_in": "infrared", "gruneisen_parameter": 2.1, "slope_cm-1_per_GPa": 1.9, "kinetic_energy_and_motion": "Sn 69%, Gd 25%"}, {"frequency_cm-1": 58, "symmetry": "Eu", "allowed_in": "infrared", "gruneisen_parameter": 2.3, "slope_cm-1_per_GPa": 2.1, "kinetic_energy_and_motion": "Sn 85%"}, {"frequency_cm-1": 76, "symmetry": "B1g", "allowed_in": "Raman", "gruneisen_parameter": 2.9, "slope_cm-1_per_GPa": 3.5, "kinetic_energy_and_motion": "Sn 100%"}, {"frequency_cm-1": 97, "symmetry": "A1g", "allowed_in": "Raman", "gruneisen_parameter": 1.7, "slope_cm-1_per_GPa": 2.7, "kinetic_energy_and_motion": "Gd 52%, Sn 48%"}, {"frequency_cm-1": 101, "symmetry": "Eg", "allowed_in": "Raman", "gruneisen_parameter": 1.8, "slope_cm-1_per_GPa": 2.9, "kinetic_energy_and_motion": "Gd 47%, Zn 46%"}, {"frequency_cm-1": 103, "symmetry": "A1g", "allowed_in": "Raman", "gruneisen_parameter": 1.4, "slope_cm-1_per_GPa": 2.3, "kinetic_energy_and_motion": "Sn 52%, Gd 48%"}, {"frequency_cm-1": 109, "symmetry": "Eu", "allowed_in": "infrared", "gruneisen_parameter": 2.0, "slope_cm-1_per_GPa": 3.4, "kinetic_energy_and_motion": "Zn 62%, Gd 37%"}, {"frequency_cm-1": 117, "symmetry": "Eg", "allowed_in": "Raman", "gruneisen_parameter": 2.2, "slope_cm-1_per_GPa": 4.0, "kinetic_energy_and_motion": "Sn 93%"}, {"frequency_cm-1": 117, "symmetry": "A2u", "allowed_in": "infrared", "gruneisen_parameter": 1.9, "slope_cm-1_per_GPa": 3.5, "kinetic_energy_and_motion": "Sn 60%, Gd 33%"}, {"frequency_cm-1": 136, "symmetry": "B1g", "allowed_in": "Raman", "gruneisen_parameter": 1.7, "slope_cm-1_per_GPa": 3.6, "kinetic_energy_and_motion": "Zn 100%"}, {"frequency_cm-1": 154, "symmetry": "Eu", "allowed_in": "infrared", "gruneisen_parameter": 1.7, "slope_cm-1_per_GPa": 4.0, "kinetic_energy_and_motion": "Sn 62%, Gd 25%"}, {"frequency_cm-1": 167, "symmetry": "A2u", "allowed_in": "infrared", "gruneisen_parameter": 1.4, "slope_cm-1_per_GPa": 3.7, "kinetic_energy_and_motion": "Zn 72%, Sn 20%"}, {"frequency_cm-1": 168, "symmetry": "Eg", "allowed_in": "Raman", "gruneisen_parameter": 1.5, "slope_cm-1_per_GPa": 4.1, "kinetic_energy_and_motion": "Sn 51%, Zn 30%, Gd 19%"}], "bulk_modulus_GPa": 63, "percent_change_of_axes_for_1_percent_of_volume": {"a": 0.26, "c": 0.49}}, "ground_state": {"method": "r²SCAN", "program": "dft", "energy_above_hull_meV_per_atom": 23, "magnetic_order": "antiferromagnetic"}, "notes_on_the_results": {"notes": ["If it's really a metal, free electrons largely hide the infrared lines.", "A separate calculation of its harmonic spectrum, by frozen waves, found no imaginary mode at its own wavevectors."]}, "run_times": {"this_property": ["r²SCAN relaxation in a fixed cell, 6 runs (16 atoms, 240 k-points, spin-polarised): from 38 s (2 steps) to 90 s (4 steps) on 16 vCPUs (AMD EPYC), summing to 6.1 min.", "r²SCAN finite-difference Γ-point phonons with their ground state, 3 runs (16 atoms, 240 k-points, spin-polarised): 35 to 60 min each on 16 vCPUs (Intel Xeon), summing to 2.2 h.", "Together these used 36 vCPU-hours."]}}